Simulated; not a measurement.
{"formula": "RbHSeO4", "space_group": "P2_12_12_1", "property": "spin–orbit splittings at the band edges", "method": {"name": "r²SCAN with spin–orbit coupling", "program": "dft", "known_error": "In our tests on 11 semiconductors with no atom heavier than tellurium, r²SCAN's split-off energies were typically 5% under the measured ones (in Carrier and Wei, arXiv:cond-mat/0403409), while its gaps are usually too narrow, and its spin splittings have had only one test against measurement (Sakano et al., arXiv:1205.3005)."}, "notes": ["The bands, and so the gap, were made self-consistent with spin–orbit coupling, with no atom moved.", "Coordinates of k are in the reciprocal axes of the conventional cell.", "The remaining notes are on the crystal's structure and ground state.", "The gap in r²SCAN is typically 20 to 30% too narrow, by our tests."], "values": {"r²SCAN_gap_without_the_coupling_eV": 4.71, "r²SCAN_gap_with_the_coupling_eV": 4.71, "valence_top_at": "near k = (0.42, 0, 0)", "conduction_bottom_at": "Γ", "valence_spin_splitting_meV": 4, "conduction_spin_splitting_meV": 0, "conduction_spin_splitting_coefficient_α_eV_Å": "under 0.05"}, "structure": {"cell": {"a": 4.596, "b": 7.524, "c": 12.95}, "sites": [["Rb", "4a", 0.1817, 0.0493, 0.3777], ["H", "4a", 0.2176, 0.828, 0.6133], ["Se", "4a", 0.2307, 0.4613, 0.8746], ["O", "4a", 0.0166, 0.6727, 0.3299], ["O", "4a", 0.0292, 0.8202, 0.5722], ["O", "4a", 0.078, 0.5751, 0.7832], ["O", "4a", 0.1575, 0.4188, 0.4709]], "relaxed_in": "r²SCAN", "starting_structure": "a calculated one from the Materials Project"}, "ground_state": {"method": "r²SCAN", "program": "dft", "energy_above_hull_meV_per_atom": 0, "magnetic_order": "none"}, "notes_on_the_results": {"notes": ["Without the coupling, neither edge is a threefold level that lies clear of the other bands, so no split-off energy is given.", "Spins at the valence edge: the band's two branches lie 4.0 meV apart. The edge lies 0.114 Å⁻¹ from the zone-boundary point k = (0.5, 0, 0), where time reversal makes them meet, and 4.5 meV higher than the band there. That is more than the splitting, so the edge has been moved by something else, and no linear coefficient describes it.", "Spins at the conduction edge: the band's two branches lie within 1 meV of each other. Near Γ they have no splitting that is linear in k, or one with a coefficient under 0.05 eV Å."]}, "run_times": {"this_property": ["r²SCAN+SOC single point with band energies (28 atoms, 24 k-points, with a search for the band edges over many further k-points): 2.4 min on 16 vCPUs (AMD EPYC)."]}}